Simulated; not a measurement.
{"formula": "NaZnHP2O7", "space_group": "P-1", "property": "phonon spectrum", "method": {"name": "harmonic phonons by finite displacements in r²SCAN", "program": "The DFT code for the forces and phonopy 4.13 for the interpolation, with our own scripts for the force constants and sums", "known_error": "In our tests of r²SCAN on insulators without moments, the highest optical frequency at Γ, without any longitudinal shift, was typically 1.3% from the measured one (91 crystals) and the entropy at 298 K 1.2% (62), with nine in ten within about 6 and 4%, but one soft polar mode was 30% too low."}, "notes": ["The force constants are from frozen waves at 8 distinct wavevectors, on a superlattice that is at least 12 Å across.", "The LO–TO splitting is from Born charges and ε∞ found by perturbation theory with r²SCAN.", "The optical frequencies at Γ are without the shift of the longitudinal modes.", "The sums over the modes are given whether or not the crystal survives to each temperature, and leave out anharmonicity and thermal expansion.", "An instability between the calculated wavevectors could be missed, as could a weak one to a uniform strain.", "The Debye temperature is that of a Debye spectrum with the same mean frequency, and can lie far from the usual one, which rests on the sound waves.", "The dispersion's lines are in the reciprocal axes of the conventional cell, and run from Γ up to the wave that doubles the primitive cell. A point with * is interpolated, which is least sure for the lowest branches, and can make a real mode imaginary. At ζ = 0 the longitudinal modes have their shift for that direction.", "Wavevectors q are in the reciprocal axes of the conventional cell.", "The remaining notes are on the crystal's structure and ground state.", "The gap in r²SCAN is typically 20 to 30% too narrow, by our tests."], "values": {"has_imaginary_modes": false, "highest_frequency_cm-1": 2337, "optical_frequencies_at_gamma_cm-1": [84, 92, 100, 107, 111, 125, 127, 130, 137, 149, 157, 163, 174, 181, 185, 196, 199, 208, 208, 222, 226, 234, 254, 258, 264, 296, 301, 335, 336, 357, 365, 378, 383, 406, 415, 467, 477, 500, 501, 513, 520, 542, 551, 562, 565, 591, 602, 718, 738, 913, 919, 977, 986, 993, 1021, 1033, 1048, 1071, 1071, 1076, 1110, 1136, 1142, 1179, 1201, 1385, 1399, 2197, 2202], "highest_longitudinal_frequency_at_gamma_cm-1": 2337, "frequencies_at_zone_boundary_cm-1": {"q = (0, 0, 1/2)": [55, 72, 80, 84, 85, 105, 109, 111, 128, 132, 139, 151, 154, 160, 167, 169, 184, 187, 201, 203, 210, 215, 218, 227, 241, 247, 257, 272, 279, 293, 325, 346, 358, 367, 381, 387, 406, 411, 471, 481, 495, 500, 519, 528, 544, 550, 562, 567, 594, 605, 731, 731, 918, 920, 986, 991, 1015, 1018, 1039, 1048, 1072, 1076, 1086, 1087, 1131, 1160, 1182, 1241, 1388, 1407, 2202, 2202], "q = (1/2, 0, 1/2)": [64, 74, 85, 91, 104, 107, 109, 118, 135, 144, 146, 147, 156, 156, 167, 174, 181, 184, 185, 189, 207, 208, 225, 230, 236, 248, 262, 269, 284, 285, 340, 343, 353, 366, 377, 382, 408, 423, 459, 490, 510, 511, 522, 530, 551, 560, 561, 573, 603, 608, 717, 737, 928, 948, 972, 994, 1015, 1024, 1035, 1041, 1067, 1088, 1092, 1118, 1127, 1173, 1175, 1216, 1388, 1410, 2230, 2243], "q = (0, 1/2, 0)": [65, 70, 77, 91, 94, 107, 117, 121, 124, 128, 137, 142, 147, 148, 161, 163, 180, 181, 184, 198, 204, 206, 224, 229, 244, 244, 267, 271, 295, 307, 334, 336, 366, 372, 378, 380, 406, 415, 467, 478, 495, 504, 519, 526, 545, 554, 568, 571, 598, 598, 718, 738, 913, 924, 985, 987, 989, 1011, 1044, 1047, 1068, 1081, 1107, 1115, 1136, 1178, 1190, 1218, 1386, 1399, 2211, 2219], "q = (1/2, 0, 0)": [67, 81, 86, 91, 96, 98, 112, 123, 125, 129, 141, 143, 151, 161, 166, 173, 179, 182, 196, 199, 205, 210, 220, 235, 244, 250, 259, 265, 280, 285, 334, 343, 358, 367, 383, 387, 405, 417, 461, 495, 508, 512, 513, 530, 552, 554, 565, 573, 608, 612, 720, 738, 930, 965, 984, 996, 1011, 1018, 1024, 1049, 1069, 1076, 1091, 1114, 1136, 1146, 1189, 1229, 1386, 1401, 2211, 2299], "q = (1/2, 1/2, 0)": [70, 84, 89, 90, 96, 105, 111, 113, 118, 130, 137, 141, 142, 158, 170, 176, 190, 191, 198, 203, 209, 213, 216, 232, 243, 245, 253, 267, 283, 290, 331, 356, 361, 370, 373, 390, 406, 415, 459, 491, 506, 507, 514, 527, 546, 558, 560, 568, 602, 621, 718, 736, 945, 947, 983, 986, 1008, 1014, 1034, 1038, 1069, 1076, 1102, 1111, 1140, 1143, 1184, 1234, 1386, 1402, 2227, 2243], "q = (0, 1/2, 1/2)": [71, 73, 85, 92, 108, 113, 116, 123, 126, 128, 138, 152, 156, 161, 169, 171, 173, 179, 196, 197, 203, 206, 224, 227, 227, 241, 264, 264, 288, 294, 337, 339, 364, 367, 387, 390, 406, 411, 471, 476, 494, 506, 514, 519, 538, 557, 567, 576, 595, 600, 726, 735, 917, 926, 984, 986, 991, 1012, 1041, 1049, 1067, 1076, 1098, 1100, 1155, 1161, 1172, 1235, 1388, 1403, 2194, 2214], "q = (1/2, 1/2, 1/2)": [77, 87, 90, 92, 100, 105, 117, 120, 126, 132, 133, 143, 158, 164, 165, 172, 177, 184, 191, 198, 211, 215, 218, 226, 234, 238, 263, 269, 286, 290, 337, 348, 352, 373, 382, 386, 408, 422, 460, 490, 508, 511, 520, 522, 539, 550, 573, 574, 603, 614, 711, 738, 939, 942, 977, 984, 1015, 1023, 1027, 1046, 1061, 1076, 1090, 1118, 1119, 1174, 1203, 1211, 1387, 1407, 2218, 2240]}, "dispersion_cm-1": {"(ζ, 0, 0)": {"ζ = 0": [0, 0, 0, 84, 99, 100, 107, 112, 125, 127, 130, 137, 149, 158, 163, 174, 181, 196, 196, 202, 207, 216, 222, 227, 234, 258, 259, 264, 298, 301, 336, 336, 357, 365, 383, 384, 406, 429, 472, 477, 500, 506, 520, 542, 551, 558, 562, 584, 602, 610, 718, 738, 913, 950, 979, 986, 1019, 1021, 1045, 1048, 1071, 1071, 1095, 1110, 1136, 1154, 1179, 1233, 1385, 1402, 2202, 2305], "ζ = 1/4*": [42, 47, 70, 88, 102, 102, 107, 114, 127, 128, 137, 142, 149, 158, 162, 170, 180, 190, 195, 204, 207, 212, 220, 233, 237, 250, 261, 262, 292, 294, 334, 339, 356, 370, 378, 389, 409, 420, 463, 488, 502, 508, 521, 538, 549, 557, 562, 580, 604, 611, 719, 738, 921, 958, 980, 994, 1012, 1019, 1037, 1050, 1066, 1079, 1090, 1113, 1136, 1150, 1184, 1231, 1386, 1402, 2206, 2302], "ζ = 1/2": [67, 81, 86, 91, 96, 98, 112, 123, 125, 129, 141, 143, 151, 161, 166, 173, 179, 182, 196, 199, 205, 210, 220, 235, 244, 250, 259, 265, 280, 285, 334, 343, 358, 367, 383, 387, 405, 417, 461, 495, 508, 512, 513, 530, 552, 554, 565, 573, 608, 612, 720, 738, 930, 965, 984, 996, 1011, 1018, 1024, 1049, 1069, 1076, 1091, 1114, 1136, 1146, 1189, 1229, 1386, 1401, 2211, 2299]}, "(0, ζ, 0)": {"ζ = 0": [0, 0, 0, 84, 94, 100, 107, 115, 125, 128, 130, 137, 149, 162, 163, 175, 181, 185, 196, 199, 207, 215, 222, 231, 248, 258, 264, 280, 300, 301, 336, 337, 357, 366, 379, 383, 406, 416, 467, 477, 500, 502, 520, 530, 551, 552, 562, 565, 594, 602, 719, 738, 913, 919, 977, 986, 994, 1021, 1041, 1048, 1071, 1075, 1110, 1124, 1136, 1179, 1183, 1218, 1385, 1400, 2202, 2231], "ζ = 1/4*": [39, 46, 71, 85, 96, 105, 107, 114, 124, 130, 131, 143, 148, 153, 163, 170, 173, 187, 197, 200, 200, 212, 222, 235, 239, 256, 266, 274, 296, 306, 335, 336, 361, 369, 379, 381, 405, 416, 467, 477, 498, 503, 518, 528, 548, 553, 565, 568, 595, 601, 718, 738, 913, 922, 980, 986, 992, 1016, 1042, 1048, 1068, 1079, 1107, 1120, 1136, 1179, 1186, 1218, 1386, 1399, 2205, 2226], "ζ = 1/2": [65, 70, 77, 91, 94, 107, 117, 121, 124, 128, 137, 142, 147, 148, 161, 163, 180, 181, 184, 198, 204, 206, 224, 229, 244, 244, 267, 271, 295, 307, 334, 336, 366, 372, 378, 380, 406, 415, 467, 478, 495, 504, 519, 526, 545, 554, 568, 571, 598, 598, 718, 738, 913, 924, 985, 987, 989, 1011, 1044, 1047, 1068, 1081, 1107, 1115, 1136, 1178, 1190, 1218, 1386, 1399, 2211, 2219]}, "(0, 0, ζ)": {"ζ = 0": [0, 0, 0, 84, 92, 100, 107, 112, 125, 129, 130, 137, 149, 160, 163, 177, 181, 189, 196, 207, 208, 222, 224, 228, 250, 258, 258, 264, 301, 304, 336, 336, 357, 366, 380, 383, 406, 419, 469, 477, 500, 502, 519, 520, 547, 551, 562, 566, 594, 602, 724, 738, 913, 920, 986, 991, 1008, 1021, 1037, 1048, 1071, 1072, 1088, 1110, 1136, 1142, 1179, 1245, 1385, 1407, 2202, 2203], "ζ = 1/4*": [39, 44, 70, 83, 92, 95, 110, 116, 119, 133, 134, 143, 150, 155, 167, 175, 183, 189, 197, 206, 208, 218, 222, 228, 244, 251, 258, 272, 285, 302, 328, 343, 357, 366, 381, 384, 405, 416, 470, 479, 496, 502, 519, 524, 545, 551, 562, 567, 594, 603, 726, 736, 915, 921, 986, 991, 1010, 1021, 1038, 1048, 1068, 1076, 1088, 1097, 1131, 1156, 1179, 1243, 1387, 1407, 2202, 2203], "ζ = 1/2": [55, 72, 80, 84, 85, 105, 109, 111, 128, 132, 139, 151, 154, 160, 167, 169, 184, 187, 201, 203, 210, 215, 218, 227, 241, 247, 257, 272, 279, 293, 325, 346, 358, 367, 381, 387, 406, 411, 471, 481, 495, 500, 519, 528, 544, 550, 562, 567, 594, 605, 731, 731, 918, 920, 986, 991, 1015, 1018, 1039, 1048, 1072, 1076, 1086, 1087, 1131, 1160, 1182, 1241, 1388, 1407, 2202, 2202]}}, "density_of_states": {"bin_width_cm-1": 200, "percent_of_modes": [27, 23, 17, 5, 6, 15, 3, 1, 0, 0, 0, 3]}, "mean_frequency_cm-1": 559, "mean_frequency_by_element_cm-1": {"Na": 159, "Zn": 164, "H": 1473, "P": 640, "O": 520}, "debye_temperature_of_the_mean_frequency_K": 1073, "widest_gap_cm-1": 779, "branch_groups": [{"branches": 30, "range_cm-1": [0, 313], "kinetic_energy_percent": {"O": 49, "Na": 20, "Zn": 19, "P": 11}}, {"branches": 6, "range_cm-1": [325, 392], "kinetic_energy_percent": {"O": 87, "P": 10}}, {"branches": 2, "range_cm-1": [403, 437], "kinetic_energy_percent": {"O": 93}}, {"branches": 12, "range_cm-1": [458, 621], "kinetic_energy_percent": {"O": 77, "P": 21}}, {"branches": 2, "range_cm-1": [711, 742], "kinetic_energy_percent": {"O": 50, "P": 49}}, {"branches": 2, "range_cm-1": [913, 966], "kinetic_energy_percent": {"O": 79, "P": 19}}, {"branches": 14, "range_cm-1": [972, 1251], "kinetic_energy_percent": {"O": 58, "P": 28, "H": 14}}, {"branches": 1, "range_cm-1": [1385, 1388], "kinetic_energy_percent": {"H": 93}}, {"branches": 1, "range_cm-1": [1399, 1415], "kinetic_energy_percent": {"H": 93}}, {"branches": 2, "range_cm-1": [2194, 2337], "kinetic_energy_percent": {"H": 90}}], "zero_point_energy_meV_per_atom": 104.0, "vibrational_free_energy_meV_per_atom": {"50 K": 104, "100 K": 102, "200 K": 94, "298 K": 80, "600 K": 7, "1000 K": -139}, "vibrational_entropy_J_per_K_mol_atoms": {"50 K": 1.2, "100 K": 4.4, "200 K": 11.0, "298 K": 16.6, "600 K": 29.3, "1000 K": 40.6}, "isochoric_heat_capacity_J_per_K_mol_atoms": {"50 K": 2.7, "100 K": 6.9, "200 K": 12.3, "298 K": 15.5, "600 K": 20.7, "1000 K": 23.0}, "isochoric_specific_heat_at_298_K_J_per_g_K": 0.708, "mean_on_site_force_constant_N_per_m": {"Na": 41, "Zn": 134, "H": 146, "P": 1032, "O": 374}, "rms_displacement_along_one_axis_at_298_K_Å": {"Na": 0.148, "Zn": 0.091, "H": 0.143, "P": 0.076, "O": 0.1}, "rms_displacement_along_one_axis_at_0_K_Å": {"Na": 0.075, "Zn": 0.044, "H": 0.121, "P": 0.041, "O": 0.059}, "rms_displacement_by_axis_at_298_K_Å": {"Na": {"a": 0.168, "b": 0.153, "c": 0.122}, "Zn": {"a": 0.091, "b": 0.086, "c": 0.101}, "H": {"a": 0.138, "b": 0.153, "c": 0.136}, "P": {"a": 0.073, "b": 0.074, "c": 0.08}, "O": {"a": 0.098, "b": 0.101, "c": 0.103}}}, "structure": {"cell": {"a": 6.523, "b": 6.484, "c": 6.687, "alpha": 83.99, "beta": 66.47, "gamma": 87.5}, "sites": [["Na", "2i", 0.1885, 0.3411, 0.261], ["Zn", "2i", 0.2177, 0.8527, 0.8768], ["H", "2i", 0.0773, 0.7145, 0.2973], ["P", "2i", 0.2384, 0.3588, 0.7804], ["P", "2i", 0.3353, 0.8785, 0.3647], ["O", "2i", 0.1171, 0.4098, 0.6291], ["O", "2i", 0.1352, 0.1698, 0.9459], ["O", "2i", 0.1626, 0.8825, 0.5948], ["O", "2i", 0.2292, 0.7944, 0.2162], ["O", "2i", 0.2648, 0.5372, 0.8968], ["O", "2i", 0.452, 0.0794, 0.2522], ["O", "2i", 0.4851, 0.2906, 0.6223]], "relaxed_in": "r²SCAN", "starting_structure": "a calculated one from the Materials Project"}, "ground_state": {"method": "r²SCAN", "program": "dft", "energy_above_hull_meV_per_atom": 0, "magnetic_order": "none"}, "notes_on_the_results": {"notes": ["The zone's boundary is listed only where a wave doubles the cell. The softest mode there has 44% of its kinetic energy on O, 21% on P, 20% on Zn and 14% on Na."]}, "run_times": {"this_property": ["r²SCAN single point, 334 runs: from 6 s (24 atoms, 4×4×4 k-mesh) to 27 s (48 atoms, 32 k-points) on 16 vCPUs, summing to 93 min.", "r²SCAN DFPT permittivity and Born charges with their ground state (24 atoms, 48 k-points, further k-points of its own for the field's response): 19 s on 16 vCPUs (AMD EPYC).", "phonopy, phonon spectrum and thermal properties from given force constants (24 atoms): 12 s on 4 vCPUs (AMD EPYC).", "phonopy, phonon density of states from given force constants (24 atoms): 7 s on 4 vCPUs (AMD EPYC).", "phonopy, phonon dispersion from given force constants (24 atoms): 2 s on 4 vCPUs (AMD EPYC).", "Together these used 25 vCPU-hours."]}}